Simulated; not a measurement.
{"formula": "Cd4ZnSe5", "space_group": "R3m", "property": "point defect", "of": {"defect": "interstitial Cd"}, "method": {"name": "HSE06 supercell at one k-point, with the atoms held where r²SCAN+rVV10 left them after a search in PBEsol, and corrected for its size", "program": "VASP 6.6.1, with our DFT code for the band gap and the permittivities, and pydefect 0.10.1 for the correction"}, "notes": ["Charges from +2 to 0 were calculated, in a supercell of 70 atoms whose images lie 11.2 Å apart. There, at one mean-value k-point, away from Γ, VASP relaxed seven defect structures with PBEsol, and then, with r²SCAN+rVV10, the best at each charge that the defect held. A relaxation stops, often at its first step in the second functional, once it is predicted to gain under 4 meV more in the first or 8 meV in the second, and that gain is counted. One that runs out of steps may have up to 50 meV left. The size correction (after Kumagai and Oba) uses a static permittivity of 9.7 to 10.1 by axis.", "Only its likeliest places were calculated, so a lower one may have been missed. Only the nearest neighbours are listed, so longer bonds may be left out.", "A shallow level's depth isn't the hybrid's own, since the model takes its mass and permittivity from the study in r²SCAN."], "caution": "Some of these results are doubtful; see the notes after them.", "structure": {"cell": {"a": 4.24, "c": 52.336}, "sites": [["Cd", "3a", 0, 0, 0], ["Cd", "3a", 0, 0, 0.1965], ["Cd", "3a", 0, 0, 0.4018], ["Cd", "3a", 0, 0, 0.5983], ["Zn", "3a", 0, 0, 0.7986], ["Se", "3a", 0, 0, 0.0503], ["Se", "3a", 0, 0, 0.2468], ["Se", "3a", 0, 0, 0.4523], ["Se", "3a", 0, 0, 0.6485], ["Se", "3a", 0, 0, 0.8452]], "relaxed_in": "r²SCAN+rVV10", "starting_structure": "a calculated one from the Alexandria database"}, "values": {"host_band_gap_eV": 1.57, "stable_charges": [2, 1, 0], "further_charges_may_be_stable": true, "transition_levels": [{"charges": "+2/+1", "above_valence_band_eV": 1.51, "below_conduction_band_eV": 0.06, "kind": "shallow donor"}, {"charges": "+1/0", "above_valence_band_eV": 1.55, "below_conduction_band_eV": 0.02, "kind": "shallow donor"}]}, "ground_state": {"method": "r²SCAN+rVV10", "program": "our DFT code", "energy_above_hull_meV_per_atom": 18, "magnetic_order": "none"}, "notes_on_the_results": {"notes": ["VASP then ran HSE06 on three of the defect's structures and on the perfect cell, with the atoms held. Those are the states that were stable in r²SCAN or might become so, and the hybrid hasn't tested any other charge. The valence-band top is the perfect cell's highest level, moved by r²SCAN's step from its k-point to the true top, and the gap of 1.6 eV is HSE06's by our DFT code.", "As the Fermi level rises through the gap, the defect's charge goes from +2 to +1, then 0. (+2/+1) is shallow: no deeper state of its electron was found, and a hydrogen-like model with a calculated band mass of 0.11 free-electron masses binds it by roughly 0.063 eV. (+1/0) is shallow: no deeper state of its electron was found, and a hydrogen-like model with a calculated band mass of 0.11 free-electron masses binds it by roughly 0.016 eV. No negative state was found to be stable in the gap.", "Counting from the valence-band top, the study from r²SCAN+rVV10's energies, in the same gap, has (+2/+1) shallow, about 0.063 eV from the conduction-band bottom by a hydrogen-like model; (+1/0) shallow, about 0.016 eV from the conduction-band bottom by a hydrogen-like model.", "At a charge of +2, it has 4 Se at 2.67 Å, 3 Zn at 3.09 Å and 3 Cd at 3.14 Å.", "No run was made at a negative charge, since the search stops where PBEsol shows no level of the defect's own for more electrons, so such a state isn't ruled out.", "The remaining notes are on the crystal's structure and ground state.", "At its size, the gap in r²SCAN+rVV10 is typically 20 to 40% too narrow, by our tests, and can be under half the real one."], "on_the_method": {"known_error": "This sort of defect wasn't checked systematically, but donors' levels deeper than 0.1 eV were 0.3 eV from measured ones on average, and anion vacancies' 0.5 eV."}}, "run_times": {"this_property": ["Our DFT code, r²SCAN single point, 2 runs (10 atoms): 15 s (49 k-points) and 31 s (169 k-points) on 4 vCPUs (AMD EPYC).", "Our DFT code, r²SCAN single point with band energies, 2 runs (10 atoms, 49 k-points): 15 s (bands at 3 k-points) and 25 s (bands at 28 k-points) on 4 vCPUs (AMD EPYC).", "Our DFT code, HSE06 single point (10 atoms, 64 k-points): 83 s on 16 vCPUs (Intel Xeon).", "Our DFT code, r²SCAN single point with band energies (10 atoms, 100 k-points, bands at 4 k-points): 15 s on 4 vCPUs (Intel Xeon 6975P-C).", "Our DFT code, r²SCAN DFPT Γ-point phonons, permittivity and Born charges with their ground state (10 atoms, 100 k-points, 200-point k-mesh for the density and further k-points of its own for the field's response): 6.9 min on 4 vCPUs (Intel Xeon Platinum 8488C).", "pydefect, finite-size charge corrections, 9 runs: 2 to 3 s each on 4 vCPUs, summing to 20 s.", "Its runs, timed or not, include those on the perfect crystal, and the semilocal search for the defect's structures."]}}